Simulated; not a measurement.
{"material": "amorphous Y₀.₈Ta₀.₂O₁.₀₃N₀.₄₄ on 4H-SiC", "family": "amorphous insulators on GaN and silicon carbide", "design": {"channel": "4H-SiC", "host": "Y", "guest": "Ta", "share": 0.2, "nitrogen": 0.3}, "what": "one cell of amorphous Y₀.₈Ta₀.₂O₁.₀₃N₀.₄₄", "formula": "Ta8Y32N18O41", "method": "Quenched from the melt with the learned potential PET-MAD, which also gave the vibrations, and relaxed with its cell in r²SCAN (our DFT code). The gap with vibrations is from one snapshot, so its difference from the gap at rest is noisy. A gap is at Γ. It passes over one filled level for every 20 anions, and up to as many empty ones that are spread over fewer than ten atoms. The optical permittivity is from r²SCAN in VASP.", "check_against_measurements": {"summary": "Barriers for holes were compared with 18 photoemission values from three groups, mostly of simple oxides on GaN. A change of insulator within one group's values was 0.63 eV off, against 1.03 eV for predicting no change, but among the metal oxides alone it was hardly better than predicting no change. Barriers for electrons failed the same check (1.6 eV off, no better than no change), and oxynitrides, the interface's own dipole and the other properties are unchecked.", "properties": {"barrier for holes": {"bar": "missed, with an error in a change of 0.63 eV, where 0.5 was allowed and predicting no change gives 1.03", "least_change_taken_as_resolved": "0.65 eV"}}, "failed": {"barrier for electrons": "an error in a change of 1.63 eV, against a bar of 0.50 and 1.60 for predicting no change"}}, "known_limit": "Against 12 measured cases on GaN and SiC, ten of this method's conduction edges were within about 0.8 eV, as often high as low. MgO's was about 3 eV too low, and that of an oxide of Al and Ti 1.5 eV too high. So a change in the barrier for electrons between insulators was no better than predicting none.", "caveats": ["By our own rule, a cell is partly crystallised if its cations' strongest Bragg peak is over half a perfect crystal's. Glassy ones have 0.15 to 0.4 of it, and some lie between.", "The hybrid's gaps of these glasses can miss those of real films by about 2 eV either way. Silica's is 9.9 eV against a measured 8.9 (Afanas'ev and Stesmans, 2000), and MgO's barriers on GaN are 2.3 eV for holes and 0.1 for electrons, against a measured 1.2 and 2.8 (Supardan and colleagues, 2019)."], "quench_ps": 13.8, "partly_crystallised": false, "density_g_cm3": 5.757, "optical_permittivity_zz": 4.638, "gap_ev": {"r2scan": 2.976, "hse06": 3.758, "dielectric_dependent_pbe0": 4.239, "dielectric_dependent_pbe0_with_vibrations": 4.051}, "cations": {"Ta": {"anions_around": 5.0, "median_bond_angstrom": 1.998}, "Y": {"anions_around": 6.281, "median_bond_angstrom": 2.319}}, "largest_force_left_ev_angstrom": 0.06, "structure_from_learned_potential": {"lattice_angstrom": [[11.465, 0.0, 0.0], [0.0, 11.465, 0.0], [0.0, 0.0, 11.465]], "sites_fractional": [["Y", 0.4008, 0.7451, 0.4379], ["Y", 0.4614, 0.2926, 0.0937], ["N", 0.1852, 0.6552, 0.0805], ["Ta", 0.1764, 0.4984, 0.1386], ["Ta", 0.5781, 0.5325, 0.1948], ["O", 0.6058, 0.1085, 0.3874], ["Y", 0.6716, 0.9195, 0.4322], ["Ta", 0.0855, 0.603, 0.9167], ["O", 0.1084, 0.9462, 0.0751], ["O", 0.764, 0.6295, 0.9634], ["Y", 0.2243, 0.2866, 0.6001], ["N", 0.4877, 0.6129, 0.5496], ["Y", 0.7305, 0.5767, 0.5461], ["Y", 0.932, 0.3387, 0.7941], ["N", 0.8471, 0.112, 0.005], ["O", 0.31, 0.9087, 0.8242], ["O", 0.0718, 0.9759, 0.7598], ["Y", 0.8399, 0.499, 0.0956], ["O", 0.3677, 0.1599, 0.2062], ["N", 0.5377, 0.6163, 0.0587], ["Y", 0.7036, 0.2431, 0.9607], ["Y", 0.4573, 0.077, 0.5259], ["Y", 0.6769, 0.0046, 0.736], ["N", 0.9911, 0.7341, 0.6487], ["O", 0.0329, 0.9887, 0.5146], ["N", 0.9409, 0.6079, 0.4408], ["N", 0.6104, 0.8533, 0.8675], ["O", 0.1477, 0.4923, 0.6009], ["Y", 0.6297, 0.5152, 0.8753], ["O", 0.661, 0.4009, 0.1126], ["Y", 0.221, 0.0865, 0.8087], ["N", 0.5081, 0.3831, 0.2854], ["Ta", 0.0012, 0.5592, 0.6355], ["O", 0.0962, 0.2747, 0.4546], ["Ta", 0.4864, 0.4714, 0.434], ["Y", 0.4632, 0.9754, 0.9255], ["Y", 0.0322, 0.7858, 0.1221], ["Y", 0.331, 0.5439, 0.6721], ["O", 0.7195, 0.3538, 0.7792], ["Y", 0.0572, 0.796, 0.4804], ["O", 0.3502, 0.4086, 0.4963], ["N", 0.8836, 0.1575, 0.6945], ["Y", 0.6986, 0.2623, 0.2937], ["Y", 0.1666, 0.8024, 0.749], ["Y", 0.9956, 0.13, 0.3878], ["Y", 0.261, 0.281, 0.3239], ["O", 0.5598, 0.9104, 0.6073], ["O", 0.8443, 0.2494, 0.4306], ["O", 0.9587, 0.8226, 0.31], ["O", 0.7369, 0.7398, 0.4347], ["O", 0.5922, 0.1113, 0.8674], ["N", 0.0239, 0.7595, 0.9169], ["N", 0.221, 0.6235, 0.8238], ["N", 0.9698, 0.5393, 0.8031], ["O", 0.1448, 0.4465, 0.2938], ["O", 0.4672, 0.9129, 0.3912], ["Y", 0.9723, 0.4091, 0.3947], ["Ta", 0.8587, 0.6857, 0.3224], ["O", 0.8623, 0.3496, 0.9724], ["O", 0.3357, 0.3764, 0.7509], ["Y", 0.3634, 0.632, 0.9805], ["O", 0.5899, 0.1667, 0.6354], ["N", 0.0755, 0.4414, 0.0167], ["N", 0.8826, 0.4428, 0.5967], ["O", 0.3438, 0.1402, 0.6808], ["Y", 0.2245, 0.3356, 0.9109], ["Y", 0.5447, 0.7499, 0.7179], ["O", 0.7016, 0.6397, 0.719], ["O", 0.6357, 0.414, 0.4924], ["O", 0.3117, 0.1706, 0.4579], ["O", 0.2385, 0.7652, 0.5462], ["O", 0.8437, 0.8809, 0.0629], ["O", 0.1193, 0.2654, 0.7591], ["O", 0.8826, 0.3598, 0.2282], ["N", 0.6382, 0.1431, 0.1332], ["O", 0.0986, 0.1635, 0.9695], ["O", 0.4636, 0.6022, 0.8135], ["Y", 0.4789, 0.2428, 0.7805], ["Y", 0.2222, 0.0903, 0.0983], ["O", 0.5351, 0.3528, 0.9269], ["N", 0.3435, 0.1693, 0.9459], ["O", 0.6768, 0.9102, 0.2246], ["N", 0.7208, 0.6011, 0.2426], ["Y", 0.5055, 0.0204, 0.231], ["O", 0.7959, 0.9718, 0.5642], ["Y", 0.9719, 0.2428, 0.0959], ["Y", 0.8511, 0.7288, 0.817], ["Y", 0.6527, 0.7811, 0.0526], ["Ta", 0.9319, 0.0078, 0.6556], ["N", 0.3178, 0.4355, 0.0756], ["O", 0.1132, 0.1811, 0.2304], ["O", 0.4646, 0.8958, 0.0904], ["O", 0.8515, 0.9246, 0.7856], ["Ta", 0.774, 0.0324, 0.1344], ["O", 0.8662, 0.1022, 0.2478], ["O", 0.95, 0.6229, 0.1887], ["Y", 0.7467, 0.2754, 0.5961], ["Y", 0.9721, 0.9824, 0.9376], ["O", 0.4621, 0.6036, 0.3169]]}, "structure_after_r2scan": {"lattice_angstrom": [[11.276, 0.292, 0.125], [0.292, 11.401, -0.165], [0.125, -0.165, 11.68]], "sites_fractional": [["Y", 0.4424, 0.762, 0.4704], ["Y", 0.4639, 0.3051, 0.0963], ["N", 0.1711, 0.6574, 0.0761], ["Ta", 0.1585, 0.5034, 0.1358], ["Ta", 0.5766, 0.5464, 0.1961], ["O", 0.6088, 0.1182, 0.3895], ["Y", 0.7039, 0.9364, 0.4002], ["Ta", 0.0813, 0.6077, 0.9135], ["O", 0.0959, 0.9464, 0.0871], ["O", 0.7702, 0.6279, 0.9656], ["Y", 0.229, 0.2846, 0.5962], ["N", 0.505, 0.5977, 0.5619], ["Y", 0.7218, 0.5783, 0.5518], ["Y", 0.9334, 0.343, 0.7848], ["N", 0.8558, 0.1155, 0.0261], ["O", 0.3232, 0.9034, 0.8242], ["O", 0.0762, 0.9732, 0.7571], ["Y", 0.8425, 0.4977, 0.0942], ["O", 0.3587, 0.183, 0.195], ["N", 0.5215, 0.6417, 0.0771], ["Y", 0.7081, 0.2392, 0.9598], ["Y", 0.4648, 0.0726, 0.5267], ["Y", 0.6707, 0.9902, 0.7258], ["N", 0.9983, 0.7363, 0.6443], ["O", 0.0382, 0.9761, 0.51], ["N", 0.9352, 0.6031, 0.4471], ["N", 0.6161, 0.8479, 0.8797], ["O", 0.1503, 0.4888, 0.6015], ["Y", 0.6361, 0.5057, 0.8802], ["O", 0.6575, 0.4245, 0.0884], ["Y", 0.2236, 0.0864, 0.8013], ["N", 0.5173, 0.3929, 0.2771], ["Ta", 0.9986, 0.5586, 0.634], ["O", 0.0966, 0.2662, 0.4538], ["Ta", 0.4918, 0.4721, 0.4326], ["Y", 0.465, 0.9867, 0.9335], ["Y", 0.0164, 0.7906, 0.1241], ["Y", 0.3363, 0.5402, 0.6701], ["O", 0.7161, 0.3492, 0.7753], ["Y", 0.0682, 0.7817, 0.4805], ["O", 0.3548, 0.4086, 0.4925], ["N", 0.8981, 0.1585, 0.6845], ["Y", 0.698, 0.2651, 0.3039], ["Y", 0.1747, 0.7991, 0.7473], ["Y", 0.998, 0.1173, 0.3824], ["Y", 0.2515, 0.281, 0.3232], ["O", 0.5368, 0.8909, 0.6175], ["O", 0.8506, 0.2437, 0.4286], ["O", 0.9403, 0.8213, 0.3215], ["O", 0.7206, 0.7414, 0.4322], ["O", 0.6041, 0.1063, 0.8649], ["N", 0.0199, 0.7663, 0.914], ["N", 0.2211, 0.6188, 0.8248], ["N", 0.9697, 0.5443, 0.799], ["O", 0.1336, 0.4428, 0.2879], ["O", 0.4892, 0.9223, 0.3909], ["Y", 0.9658, 0.4001, 0.3962], ["Ta", 0.8546, 0.6798, 0.3289], ["O", 0.8621, 0.3472, 0.9626], ["O", 0.3397, 0.3741, 0.7441], ["Y", 0.3553, 0.6242, 0.9866], ["O", 0.5981, 0.1559, 0.6362], ["N", 0.0665, 0.442, 0.0135], ["N", 0.883, 0.4392, 0.5983], ["O", 0.3463, 0.1397, 0.6729], ["Y", 0.2325, 0.341, 0.9047], ["Y", 0.5313, 0.7486, 0.7446], ["O", 0.7022, 0.6416, 0.7251], ["O", 0.6477, 0.4042, 0.4749], ["O", 0.3239, 0.1659, 0.4453], ["O", 0.2579, 0.7591, 0.5605], ["O", 0.8401, 0.8806, 0.06], ["O", 0.1252, 0.2698, 0.7597], ["O", 0.8739, 0.3525, 0.2256], ["N", 0.6303, 0.1504, 0.1329], ["O", 0.1031, 0.1462, 0.9617], ["O", 0.4653, 0.5915, 0.8232], ["Y", 0.4838, 0.2388, 0.7808], ["Y", 0.2318, 0.0759, 0.0934], ["O", 0.5308, 0.3509, 0.9262], ["N", 0.3476, 0.1697, 0.9306], ["O", 0.6561, 0.9138, 0.2042], ["N", 0.7227, 0.6114, 0.2326], ["Y", 0.491, 0.0395, 0.2402], ["O", 0.7949, 0.9709, 0.5625], ["Y", 0.9832, 0.2482, 0.0861], ["Y", 0.8431, 0.7347, 0.8199], ["Y", 0.6634, 0.774, 0.0558], ["Ta", 0.9362, 0.0026, 0.6523], ["N", 0.3084, 0.4434, 0.0722], ["O", 0.1063, 0.1738, 0.2282], ["O", 0.3972, 0.9557, 0.1001], ["O", 0.8505, 0.9304, 0.7832], ["Ta", 0.7672, 0.0327, 0.1367], ["O", 0.8358, 0.0627, 0.2786], ["O", 0.9569, 0.6164, 0.1956], ["Y", 0.7505, 0.2682, 0.5945], ["Y", 0.9783, 0.9824, 0.9371], ["O", 0.473, 0.6144, 0.3352]]}, "run_times": ["r²SCAN and HSE06 on the channel's crystal in our DFT code (8 atoms): 8 s on 16 vCPUs (Intel Xeon).", "melt, quench and vibrations of the glass with PET-MAD, 6 runs (99 atoms): 2,468 to 2,972 s each on 4 vCPUs (AMD EPYC).", "r²SCAN relaxation of the glass in our DFT code, 6 runs (99 atoms): 147 to 1,969 s each on 16 vCPUs (AMD EPYC, Intel Xeon).", "levels of the glass in our DFT code, once with HSE06 and twice with dielectric-dependent PBE0, 6 runs (99 atoms): 269 to 788 s each on 16 vCPUs (Intel Xeon).", "melt and quench of the insulator on the channel with PET-MAD, 10 runs (275 atoms): 1,098 to 1,495 s each on 16 vCPUs (AMD EPYC).", "r²SCAN relaxation of the stack in our DFT code, 10 runs (371 atoms): 267 to 527 s each on 16 vCPUs (AMD EPYC, Intel Xeon)."]}